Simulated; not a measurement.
{"formula": "Ag3FePd3O8", "space_group": "C2/m", "property": "band gap", "method": {"name": "HSE06, without phonons or spin–orbit coupling", "program": "dft", "known_error": "In our tests HSE06 left no gap in two magnets that are measured to have one of about 1 eV or more."}, "notes": ["The calculation keeps the crystal's symmetry, so it could miss a gap that needs orbitals or charges to order, or atoms to pair.", "Spin–orbit coupling, which is left out, can open a gap in a partly filled 4d or 5d shell.", "The remaining notes are on the crystal's structure and ground state.", "r²SCAN+U can choose the wrong magnetic order, or give one to a crystal that really has none."], "caution": "Some of these results are doubtful; see the notes after them.", "values": {"band_gap_eV": 0.0, "sizes_of_the_largest_moments_within_atomic_spheres_μB": {"Fe": 4.01, "Pd": 0.57, "O": 0.2}}, "structure": {"cell": {"a": 10.705, "b": 6.158, "c": 7.156, "beta": 118.77}, "sites": [["Ag", "2a", 0, 0, 0], ["Ag", "4e", 0.25, 0.25, 0], ["Fe", "2d", 0, 0.5, 0.5], ["Pd", "2c", 0, 0, 0.5], ["Pd", "4f", 0.25, 0.25, 0.5], ["O", "4i", 0.1202, 0, 0.3227], ["O", "4i", 0.3828, 0, 0.653], ["O", "8j", 0.1366, 0.2487, 0.6636]], "relaxed_in": "r²SCAN+U (U = 2.5 eV on Fe)", "starting_structure": "a calculated one from the Alexandria database"}, "ground_state": {"method": "r²SCAN+U", "program": "dft", "energy_above_hull_meV_per_atom": 90, "band_gap_eV": 0.0, "magnetic_order": "antiferromagnetic", "kind_of_order_is_decided_in_this_method": false}, "notes_on_the_results": {"notes": ["Those differ slightly, which adds to the error of any difference between the runs, and can by itself fail a check.", "The bands touch, cross or nearly do, so any gap is under 0.05 eV.", "The band edges aren't followed once the gap has closed, so how far the bands overlap or have crossed is unknown.", "The remaining notes are on the crystal's structure and ground state.", "Started from a learned potential's guess instead, DFT relaxes the crystal into another form, with space group C2/m and 13.91 Å³ per atom, which is 3 meV per atom lower.", "The crystal comes out as a metal with its U, which suits insulators: a U favours moments, and an order of charges or orbitals that would open a gap can be missed."]}, "run_times": {"this_property": ["HSE06 single point with band energies, 4 runs (30 atoms, 50 k-points, spin-polarised): from 2.7 min (bands at 7 k-points) to 5.8 min (bands at 15 k-points) on 32 vCPUs, summing to 16 min.", "PBEsol+U single point, 5 runs (30 atoms, 9 k-points, spin-polarised): 10 to 15 s each on 4 vCPUs (AMD EPYC), summing to 62 s.", "PBEsol+U search for the lowest filling of the orbitals (30 atoms, 9 k-points, spin-polarised, light settings): 2.2 min on 4 vCPUs (AMD EPYC).", "PBEsol+U single point (30 atoms, 9 k-points, spin-polarised): 28 s on 4 vCPUs (AMD EPYC).", "Together these used 8.7 vCPU-hours."]}}